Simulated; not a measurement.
{"series": "Ions by the loss of Cl from InClₙ(PH3), in the gas", "what_changes": "the number of Cl ligands, n", "about": "These values are gathered from the members' own records, and the series may have further members that aren't given here. A pair of members is compared in the methods that have both. The methods disagree on it if two put it in opposite orders, each by more than any stated margin, and it's otherwise too close to tell if one is within that margin. Signs are counted likewise. A percentage is null where the mean size is within the margin. Agreement between methods doesn't show that they're right.", "quantities": [{"quantity": "the threshold at 0 K of dissociative attachment, with the electron on what is lost, in eV"}, {"quantity": "the threshold at 0 K of dissociative ionisation, in eV", "methods_and_checks": ["A threshold is the least energy that an electron has to bring for the parts at rest, with no barrier or resonance calculated, and a negative one means that the step gives out energy. Single points in PySCF, in a triple-zeta basis with diffuse functions (quadruple zeta for CCSD(T)), on ωB97X-D3(BJ) structures, with a shared spin–orbit shift and, unless the value is vertical, zero-point energy. A member may never have been made. Each ion has the lowest form that any start reached. Other isomers weren't searched for, and may lie lower. The check that follows covers only the members that are marked as within it. On 16 measured thresholds of dissociative ionisation (of halomethanes, three hydrides and three carbonyls), ωB97M-V is off by a mean of 0.25 eV (2.1%), which passes the limit of 3% that was set beforehand, as do its trends."], "members": [{"member": "e⁻ + InCl(PH3) → In(PH3)⁺ + Cl + 2 e⁻", "ωB97M-V": 9.7, "PBE0-D3(BJ)": 9.64, "r²SCAN-D4": 9.79, "B2GP-PLYP-D3(BJ)": 9.6, "CCSD(T)": 9.65}, {"member": "e⁻ + InCl2(PH3) → InCl(PH3)⁺ + Cl + 2 e⁻", "ωB97M-V": 10.43, "PBE0-D3(BJ)": 10.35, "r²SCAN-D4": 10.45, "B2GP-PLYP-D3(BJ)": 10.31, "CCSD(T)": 10.4}, {"member": "e⁻ + InCl3(PH3) → InCl2(PH3)⁺ + Cl + 2 e⁻", "ωB97M-V": 10.92, "PBE0-D3(BJ)": 10.84, "r²SCAN-D4": 10.93, "B2GP-PLYP-D3(BJ)": 10.86, "CCSD(T)": 10.92}], "agreement": {"margin": 0.05, "all methods": {"on_each_member's_sign": {"agree": 3, "disagree": 0}, "on_each_pair's_order": {"agree": 3, "disagree": 0}}, "PBE0-D3(BJ) against ωB97M-V": {"on_each_member's_sign": {"agree": 3, "disagree": 0}, "on_each_pair's_order": {"agree": 3, "disagree": 0}, "mean_difference": -0.0733, "mean_absolute_difference_as_percent_of_the_mean_size": 0.7, "mean_absolute_difference_in_changes_between_members_as_percent_of_their_mean_size": 1.6}, "r²SCAN-D4 against ωB97M-V": {"on_each_member's_sign": {"agree": 3, "disagree": 0}, "on_each_pair's_order": {"agree": 3, "disagree": 0}, "mean_difference": 0.04, "mean_absolute_difference_as_percent_of_the_mean_size": 0.4, "mean_absolute_difference_in_changes_between_members_as_percent_of_their_mean_size": 6.6}, "B2GP-PLYP-D3(BJ) against ωB97M-V": {"on_each_member's_sign": {"agree": 3, "disagree": 0}, "on_each_pair's_order": {"agree": 3, "disagree": 0}, "mean_difference": -0.0933, "mean_absolute_difference_in_changes_between_members_as_percent_of_their_mean_size": 4.9}, "CCSD(T) against ωB97M-V": {"on_each_member's_sign": {"agree": 3, "disagree": 0}, "on_each_pair's_order": {"agree": 3, "disagree": 0}, "mean_difference": -0.0267, "mean_absolute_difference_as_percent_of_the_mean_size": 0.3, "mean_absolute_difference_in_changes_between_members_as_percent_of_their_mean_size": 4.1}}}, {"quantity": "the threshold at 0 K of dissociative attachment, with the electron on what remains, in eV"}]}